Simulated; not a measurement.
{"formula": "CoFe3Cr2(PO4)6", "space_group": "R3", "property": "electric field gradients and quadrupole couplings", "method": {"name": "r²SCAN+U (U = 2.3 eV on Co, 2.5 eV on Fe and 1 eV on Cr)", "program": "dft", "known_error": "In our tests on 74 crystals, none a known magnet or with a U, 83 quadrupole couplings lay typically 10% from the measured ones, but small ones can be far off, and in four salts with nearly degenerate d orbitals Fe's Mössbauer splittings were mostly 1.6 to 3 times too large."}, "notes": ["The gradients are for atoms at rest. Vzz is the tensor's principal value of largest size. A coupling is the size of eQVzz/h, for the isotope's tabulated quadrupole moment Q (Stone, IAEA, INDC(NDS)-0833, 2021). A site's number counts its element's sites in the structure's order.", "The gradients are those of the magnetic state, whose order, uneven filling of the orbitals or slight distortion can give a site a gradient or an asymmetry that the structure's symmetry forbids. Where it makes a site's atoms differ, the largest is given. An NQR line leaves out the hyperfine field of that order, which would split it.", "The remaining notes are on the crystal's structure and ground state.", "In our tests on oxides, the gap in r²SCAN with a U missed measured ones by 0.5 eV on average, and was about as often too wide as too narrow.", "r²SCAN+U can choose the wrong magnetic order, or give one to a crystal that really has none."], "caution": "Some of these results are doubtful; see the notes after them.", "structure": {"cell": {"a": 8.548, "c": 19.955}, "sites": [["Co", "3a", 0, 0, 0.0069], ["Fe", "3a", 0, 0, 0.2133], ["Fe", "3a", 0, 0, 0.5068], ["Fe", "3a", 0, 0, 0.7141], ["Cr", "3a", 0, 0, 0.3598], ["Cr", "3a", 0, 0, 0.8615], ["P", "9b", 0.0001, 0.2992, 0.1096], ["P", "9b", 0.0001, 0.7, 0.6106], ["O", "9b", 0.0078, 0.8331, 0.2888], ["O", "9b", 0.0114, 0.8051, 0.673], ["O", "9b", 0.01, 0.1766, 0.7892], ["O", "9b", 0.0156, 0.2069, 0.1716], ["O", "9b", 0.1388, 0.6781, 0.2149], ["O", "9b", 0.1389, 0.4598, 0.7133], ["O", "9b", 0.1659, 0.4913, 0.0975], ["O", "9b", 0.1663, 0.6745, 0.599]], "relaxed_in": "r²SCAN+U (U = 2.3 eV on Co, 2.5 eV on Fe and 1 eV on Cr)", "starting_structure": "a calculated one from the Materials Project"}, "values": {"sites": {"Co": {"Vzz_1e21_V_per_m2": -19.7, "asymmetry": 0.0, "Vzz_axis": "along c", "isotope": "59Co", "quadrupole_coupling_size_MHz": 200, "highest_NQR_line_MHz": 42.9}, "Fe1": {"Vzz_1e21_V_per_m2": 2.36, "asymmetry": 0.0}, "Fe2": {"Vzz_1e21_V_per_m2": 2.51, "asymmetry": 0.0}, "Fe3": {"Vzz_1e21_V_per_m2": 2.56, "asymmetry": 0.0}, "Cr1": {"Vzz_1e21_V_per_m2": -0.99, "asymmetry": 0.0, "isotope": "53Cr", "quadrupole_coupling_size_MHz": 3.59, "highest_NQR_line_MHz": 1.8}, "Cr2": {"Vzz_1e21_V_per_m2": -1.07, "asymmetry": 0.0, "isotope": "53Cr", "quadrupole_coupling_size_MHz": 3.89, "highest_NQR_line_MHz": 1.94}, "P1": {"Vzz_1e21_V_per_m2": 2.21, "asymmetry": 0.44}, "P2": {"Vzz_1e21_V_per_m2": 2.17, "asymmetry": 0.46}, "O1": {"Vzz_1e21_V_per_m2": 10.5, "asymmetry": 0.75, "isotope": "17O", "quadrupole_coupling_size_MHz": 6.53, "highest_NQR_line_MHz": 1.8}, "O2": {"Vzz_1e21_V_per_m2": 10.2, "asymmetry": 0.11, "isotope": "17O", "quadrupole_coupling_size_MHz": 6.34, "highest_NQR_line_MHz": 1.9}, "O3": {"Vzz_1e21_V_per_m2": 10.7, "asymmetry": 0.73, "isotope": "17O", "quadrupole_coupling_size_MHz": 6.6, "highest_NQR_line_MHz": 1.82}, "O4": {"Vzz_1e21_V_per_m2": 10.2, "asymmetry": 0.1, "isotope": "17O", "quadrupole_coupling_size_MHz": 6.33, "highest_NQR_line_MHz": 1.9}, "O5": {"Vzz_1e21_V_per_m2": 10.3, "asymmetry": 0.1, "isotope": "17O", "quadrupole_coupling_size_MHz": 6.39, "highest_NQR_line_MHz": 1.91}, "O6": {"Vzz_1e21_V_per_m2": 10.5, "asymmetry": 0.12, "isotope": "17O", "quadrupole_coupling_size_MHz": 6.49, "highest_NQR_line_MHz": 1.94}, "O7": {"Vzz_1e21_V_per_m2": 10.5, "asymmetry": 0.76, "isotope": "17O", "quadrupole_coupling_size_MHz": 6.51, "highest_NQR_line_MHz": 1.79}, "O8": {"Vzz_1e21_V_per_m2": 10.3, "asymmetry": 0.8, "isotope": "17O", "quadrupole_coupling_size_MHz": 6.4, "highest_NQR_line_MHz": 1.75}}}, "ground_state": {"method": "r²SCAN+U", "program": "dft", "energy_above_hull_meV_per_atom": 53, "magnetic_order": "ferrimagnetic", "kind_of_order_is_decided_in_this_method": false}, "notes_on_the_results": {"notes": ["By Löwdin's projections, Co's d orbitals hold 6.82 electrons, and dxy + dx²−y² − (dxz + dyz)/2 − dz² is −0.71, with z along the axis of Vzz. These counts move charge from anions to cations, so they compare only between sites with like neighbours, and to about 0.03 electron. A positive imbalance makes Vzz more positive, but uneven p orbitals, which aren't counted, often outweigh it.", "Where the asymmetry is near 1, Vzz's sign and axis say little.", "The remaining notes are on the crystal's structure and ground state.", "The electrons with a U may settle in several states, and this is the lowest that a search found in this cell."]}, "run_times": {"this_property": ["r²SCAN+U single point with electric field gradients (36 atoms, 128 k-points, spin-polarised): 1.8 min on 16 vCPUs (AMD EPYC).", "r²SCAN+U single point (36 atoms, 128 k-points, spin-polarised): 1.8 min on 16 vCPUs (AMD EPYC).", "Together these used 58 vCPU-minutes."]}}